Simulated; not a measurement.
{"formula": "YWGe3", "space_group": "P6_3/mmc", "property": "electric field gradients and quadrupole couplings", "method": {"name": "r²SCAN", "program": "dft", "known_error": "In our tests on 74 crystals, 83 quadrupole couplings of various elements lay typically 10% from the measured ones, and within 25% four times in five, though small ones can be far off."}, "notes": ["The gradients are for atoms at rest. Vzz is the tensor's principal value of largest size. A coupling is the size of eQVzz/h, for the isotope's tabulated quadrupole moment Q (Stone, IAEA, INDC(NDS)-0833, 2021).", "Spin–orbit coupling is left out, which can move the gradients at and beside W. In our tests it moved some heavy elements' by next to nothing, and Bi's in Bi₂Se₃ by over half.", "We haven't compared a gradient at W with measurement, so the known error doesn't cover it."], "caution": "Some of these results are doubtful; see the notes after them.", "structure": {"cell": {"a": 6.229, "c": 5.626}, "sites": [["Y", "2c", "1/3", "2/3", 0.25], ["W", "2a", 0, 0, 0], ["Ge", "6h", 0.7997, 0.5994, 0.25]], "relaxed_in": "r²SCAN", "starting_structure": "a guess, made by putting other elements into a known structure and scaling its cell"}, "values": {"sites": {"Y": {"Vzz_1e21_V_per_m2": -2.18, "asymmetry": 0.0}, "W": {"Vzz_1e21_V_per_m2": -17.6, "asymmetry": 0.0}, "Ge": {"Vzz_1e21_V_per_m2": 5.3, "asymmetry": 0.02, "Vzz_axis": "at right angles to c", "isotope": "73Ge", "quadrupole_coupling_size_MHz": 25.1, "highest_NQR_line_MHz": 4.18}}}, "ground_state": {"method": "r²SCAN", "program": "dft", "energy_above_hull_meV_per_atom": 181, "magnetic_order": "none"}, "notes_on_the_results": {"notes": ["Among the atoms of Ge, Vzz lies along 3 different directions.", "By Löwdin's projections, Ge's p orbital along the axis of Vzz holds 0.94 electrons, and the two across it 1.00 each on average. These counts move charge from anions to cations, so they compare only between sites with like neighbours, and to about 0.03 electron. In our tests an imbalance of under 0.2 electron followed the gradient poorly.", "At Y and W, a coarser mesh of k-points may change the gradient by up to a quarter, or by 0.04 × 10²¹ V/m² where it is small."]}, "run_times": {"this_property": ["r²SCAN single point with electric field gradients (10 atoms, 2,535 k-points): 13 s on 16 vCPUs (Intel Xeon).", "r²SCAN single point with electric field gradients (10 atoms, 1,200 k-points): 24 s on 4 vCPUs (AMD EPYC).", "r²SCAN single point (10 atoms, 576 k-points): 21 s on 4 vCPUs (AMD EPYC).", "Together these used 6.5 vCPU-minutes."]}}